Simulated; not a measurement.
{"formula": "BaHAsO4·H2O", "space_group": "Pbca", "property": "electric field gradients and quadrupole couplings", "method": {"name": "r²SCAN", "program": "dft", "known_error": "In our tests on 74 crystals, 83 quadrupole couplings of various elements lay typically 10% from the measured ones, and within 25% four times in five, though small ones can be far off."}, "notes": ["The gradients are for atoms at rest. Vzz is the tensor's principal value of largest size. A coupling is the size of eQVzz/h, for the isotope's tabulated quadrupole moment Q (Stone, IAEA, INDC(NDS)-0833, 2021). A site's number counts its element's sites in the structure's order.", "Our tests had no ²H. Where water or a CH₃, NH₃ or NH₄ group turns, a measured coupling is an average, and can be far smaller.", "The remaining notes are on the crystal's structure and ground state.", "The gap in r²SCAN is typically 20 to 30% too narrow, by our tests."], "caution": "Some of these results are doubtful; see the notes after them.", "values": {"sites": {"Ba": {"Vzz_1e21_V_per_m2": 8.45, "asymmetry": 0.56, "isotope": "137Ba", "quadrupole_coupling_size_MHz": 48.2, "highest_NQR_line_MHz": 25.3}, "H1": {"Vzz_1e21_V_per_m2": 3.33, "asymmetry": 0.11, "isotope": "2H", "quadrupole_coupling_size_MHz": 0.23, "highest_NQR_line_MHz": 0.179}, "H2": {"Vzz_1e21_V_per_m2": 3.24, "asymmetry": 0.11, "isotope": "2H", "quadrupole_coupling_size_MHz": 0.224, "highest_NQR_line_MHz": 0.174}, "H3": {"Vzz_1e21_V_per_m2": 2.84, "asymmetry": 0.14, "isotope": "2H", "quadrupole_coupling_size_MHz": 0.196, "highest_NQR_line_MHz": 0.154}, "As": {"Vzz_1e21_V_per_m2": 10.3, "asymmetry": 0.08, "Vzz_axis": "towards a neighbouring O", "isotope": "75As", "quadrupole_coupling_size_MHz": 77.4, "highest_NQR_line_MHz": 38.7}, "O1": {"Vzz_1e21_V_per_m2": 12.4, "asymmetry": 0.13, "isotope": "17O", "quadrupole_coupling_size_MHz": 7.69, "highest_NQR_line_MHz": 2.3}, "O2": {"Vzz_1e21_V_per_m2": 12.8, "asymmetry": 0.02, "isotope": "17O", "quadrupole_coupling_size_MHz": 7.95, "highest_NQR_line_MHz": 2.38}, "O3": {"Vzz_1e21_V_per_m2": -12.3, "asymmetry": 0.87, "isotope": "17O", "quadrupole_coupling_size_MHz": 7.63, "highest_NQR_line_MHz": 2.06}, "O4": {"Vzz_1e21_V_per_m2": 12.9, "asymmetry": 0.11, "isotope": "17O", "quadrupole_coupling_size_MHz": 7.97, "highest_NQR_line_MHz": 2.38}, "O5": {"Vzz_1e21_V_per_m2": -12.3, "asymmetry": 0.83, "isotope": "17O", "quadrupole_coupling_size_MHz": 7.59, "highest_NQR_line_MHz": 2.06}}}, "structure": {"cell": {"a": 7.812, "b": 8.729, "c": 14.625}, "sites": [["Ba", "8c", 0.1382, 0.1847, 0.0826], ["H", "8c", 0.0472, 0.6745, 0.6329], ["H", "8c", 0.0951, 0.5992, 0.7277], ["H", "8c", 0.2254, 0.7452, 0.8081], ["As", "8c", 0.1512, 0.0602, 0.3866], ["O", "8c", 0.009, 0.6616, 0.0666], ["O", "8c", 0.0911, 0.6107, 0.8452], ["O", "8c", 0.1197, 0.5964, 0.6617], ["O", "8c", 0.1831, 0.5566, 0.4588], ["O", "8c", 0.2133, 0.161, 0.2872]], "relaxed_in": "r²SCAN", "starting_structure": "a calculated one from the Materials Project"}, "ground_state": {"method": "r²SCAN", "program": "dft", "energy_above_hull_meV_per_atom": 0, "magnetic_order": "none"}, "notes_on_the_results": {"notes": ["Among the atoms of As, Vzz lies along 4 different directions.", "By Löwdin's projections, As's p orbital along the axis of Vzz holds 0.67 electrons, and the two across it 0.67 each on average. These counts move charge from anions to cations, so they compare only between sites with like neighbours, and to about 0.03 electron. In our tests an imbalance of under 0.2 electron followed the gradient poorly.", "Where the asymmetry is near 1, Vzz's sign and axis say little."]}, "run_times": {"this_property": ["r²SCAN single point with electric field gradients (80 atoms, 48 k-points): 37 s on 16 vCPUs (AMD EPYC).", "r²SCAN single point (80 atoms, 48 k-points): 60 s on 16 vCPUs (AMD EPYC).", "Together these used 26 vCPU-minutes."]}}